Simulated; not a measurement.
{"formula": "VPd9Zn2", "space_group": "P4/mmm", "property": "electric field gradients and quadrupole couplings", "method": {"name": "r²SCAN", "program": "our DFT code", "known_error": "In our tests on 74 crystals, none a known magnet or with a U, 83 quadrupole couplings lay typically 10% from the measured ones, but small ones can be far off, and in four salts with nearly degenerate d orbitals Fe's Mössbauer splittings were mostly 1.6 to 3 times too large."}, "notes": ["The gradients are for atoms at rest. Vzz is the tensor's principal value of largest size. A coupling is the size of eQVzz/h, for the isotope's tabulated quadrupole moment Q (Stone, IAEA, INDC(NDS)-0833, 2021). A site's number counts its element's sites in the structure's order.", "The gradients are those of the magnetic state, whose order, uneven filling of the orbitals or slight distortion can give a site a gradient or an asymmetry that the structure's symmetry forbids. Where it makes a site's atoms differ, the largest is given. An NQR line leaves out the hyperfine field of that order, which would split it.", "The remaining notes are on the crystal's structure and ground state.", "r²SCAN can give a metal moments that are too large, or that the real one lacks, and can choose the wrong order."], "caution": "Some of these results are doubtful; see the notes after them.", "values": {"sites": {"V": {"Vzz_1e21_V_per_m2": 1.48, "asymmetry": 0.0, "Vzz_axis": "along c", "isotope": "51V", "quadrupole_coupling_size_MHz": 1.86, "highest_NQR_line_MHz": 0.399}, "Pd1": {"Vzz_1e21_V_per_m2": -6.97, "asymmetry": 0.0, "isotope": "105Pd", "quadrupole_coupling_size_MHz": 111, "highest_NQR_line_MHz": 33.3}, "Pd2": {"Vzz_1e21_V_per_m2": 1.41, "asymmetry": 0.93, "isotope": "105Pd", "quadrupole_coupling_size_MHz": 22.5, "highest_NQR_line_MHz": 6.03}, "Pd3": {"Vzz_1e21_V_per_m2": -1.97, "asymmetry": 0.0, "isotope": "105Pd", "quadrupole_coupling_size_MHz": 31.5, "highest_NQR_line_MHz": 9.44}, "Pd4": {"Vzz_1e21_V_per_m2": -4.79, "asymmetry": 0.19, "isotope": "105Pd", "quadrupole_coupling_size_MHz": 76.5, "highest_NQR_line_MHz": 22.8}, "Zn": {"Vzz_1e21_V_per_m2": 0.35, "asymmetry": 0.0, "isotope": "67Zn", "quadrupole_coupling_size_MHz": 1.03, "highest_NQR_line_MHz": 0.308}}}, "structure": {"cell": {"a": 3.855, "c": 11.709}, "sites": [["V", "1a", 0, 0, 0], ["Pd", "1c", 0.5, 0.5, 0], ["Pd", "2e", 0, 0.5, 0.5], ["Pd", "2h", 0.5, 0.5, 0.3305], ["Pd", "4i", 0, 0.5, 0.1628], ["Zn", "2g", 0, 0, 0.3366]], "relaxed_in": "r²SCAN", "starting_structure": "a calculated one from the Alexandria database"}, "ground_state": {"method": "r²SCAN", "program": "our DFT code", "energy_above_hull_meV_per_atom": 27, "magnetic_order": "antiferromagnetic"}, "notes_on_the_results": {"notes": ["At V, a coarser mesh of k-points changes the gradient by 5%.", "By Löwdin's projections, V's d orbitals hold 3.69 electrons, and dxy + dx²−y² − (dxz + dyz)/2 − dz² is +0.11, with z along the axis of Vzz. These counts move charge from anions to cations, so they compare only between sites with like neighbours, and to about 0.03 electron. A positive imbalance makes Vzz more positive, but uneven p orbitals, which aren't counted, often outweigh it.", "The gradient at Pd1, Pd2, Pd3 and Pd4 is what is left of large parts that cancel. In our repeats of gradients over 0.3 × 10²¹ V/m² that passed our other checks, our DFT code's and VASP's sizes differed by over a quarter at 3 of 36 sites of Pd and 12 of 55 of Pt.", "At Pd1, Pd2, Pd3, Pd4 and Zn, a coarser mesh of k-points may change the gradient by up to a quarter, or by 0.04 × 10²¹ V/m² where it is small.", "Where the asymmetry is near 1, Vzz's sign and axis say little."]}, "run_times": {"this_property": ["Our DFT code, r²SCAN single point with electric field gradients, 2 runs (24 atoms, spin-polarised): 88 s (576 k-points) and 1.8 min (243 k-points) on 16 vCPUs.", "Our DFT code, r²SCAN single point (24 atoms, 243 k-points, spin-polarised): 2.1 min on 16 vCPUs (Intel Xeon).", "Together these used 86 vCPU-minutes."]}}